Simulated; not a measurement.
{"layers_of": "CO", "formula": "CO", "series": "Only the coverage changes.", "face": "θ-CuAl₂(001)", "about": "Part of a network of reactions for the thermal atomic layer deposition of CuAl2 on itself. The slab was cut from the crystal at rev-vdW-DF2's lattice (a = 6.044, c = 4.870 Å), and is 7.1 Å thick, with its lowest 55% of atoms held and Al outermost. In rev-vdW-DF2 it had the lowest surface energy of 29 endings of 9 low-index faces that aren't polar, each in its smallest cell, at chemical potentials midway between those of the film's equilibria with its two neighbouring solids. In rev-vdW-DF2's tests of this slab with Cl, CO and an adatom, a finer k-mesh than the energies' moved an energy of adsorption by up to 0.07 eV (5.8%), a wider cell (where the site was the same) by 0.02 eV (1.8%), and more held layers by 0.10 eV (8.0%), where the percentages are of those energies' mean size. The film is taken to be this form of the crystal, though it may grow in another, or be amorphous.", "method": "Plane-wave PAW DFT in our DFT code. rev-vdW-DF2 made the structures and vibrations, from starts that learned potentials proposed, and r²SCAN+rVV10, optB88-vdW and RPBE are single points on those structures. optB88-vdW is close kin to rev-vdW-DF2, so their agreement shows little. RPBE has no dispersion, so it binds large fragments too weakly, to the slab and to each other. A star marks what is adsorbed. Energies are electronic, with no zero-point energy unless they say so. PET-MAD ran with D3 dispersion. The slab is Al64Cu24, with its lowest 48 atoms held, in a cell of 1.46 nm² by 25 Å, with a dipole correction. Its k-mesh is 3×3 for structures and 3×3 for energies, which are extrapolated from a Gaussian smearing of 0.2 eV. Each energy had a search for lower electronic states. rev-vdW-DF2's also tested for a magnet, and the other methods have spin only where it found one. Each layer is the lowest that was found with every copy whole and touching the slab, and with no atom of the slab over about 1.8 Å from its site. It has to repeat with the cell, so an order that doesn't fit is missed. Copies may not come within bonding distance, of about 1.25 single bonds, except by metal, Si or B atoms, or as bare P. Nothing here tests a layer against breaking up, or against a compound of the film.", "known_errors": ["Against 9 binding energies of H, O and small molecules on Ru, Rh and Ir, derived from measurements, the mean absolute error was 0.33 eV (29% of the mean size) in rev-vdW-DF2, 0.49 (43%) in r²SCAN+rVV10, 0.33 (29%) in optB88-vdW and 0.29 (25%) in RPBE. In rev-vdW-DF2, all of them were too strong. RPBE's error is mostly that of NH₃ and two alkanes, which it binds too weakly or not at all. In rev-vdW-DF2, 7 differences between them of over 0.2 eV (0.61 on average) were 25% off, and 100% had the right sign. So rev-vdW-DF2 missed our pass mark (0.2 eV and 25%, with differences under 50% off and 85% right in sign). Trends between faces are barely tested. No measured case had a halogen, a precursor or a large ligand, or was on Mo or a compound.", "Against the 7 densest layers seen in vacuum on Ru and Rh, the mean absolute error was 0.10 of a layer (17% of the mean size) in rev-vdW-DF2, 0.14 (23%) in r²SCAN+rVV10, 0.10 (17%) in optB88-vdW and 0.08 (14%) in RPBE. Ours end where one more molecule binds by under 30 kT, partly at assumed temperatures, and Cl's and Br's were 56% and 31% too dense in rev-vdW-DF2, though slow sticking may limit the measured ones. Against 2 measured falls of binding with coverage on Ru, the mean absolute error was 0.18 eV (41% of the mean size) in rev-vdW-DF2, 0.15 (34%) in r²SCAN+rVV10, 0.18 (40%) in optB88-vdW and 0.07 (16%) in RPBE. So rev-vdW-DF2 met our pass mark (20% in the layers, and 0.2 eV and 50% in the falls). No measured case was of a large ligand, or on Mo or a compound.", "For 42 random fragments and faces, a search twice as long from another seed differed by 0.010 eV a copy on average over 216 counts (4% of their mean change with coverage), and 0.24 at worst, where no atom of the slab had moved by over 0.8 Å. Where one had, it was 0.037 eV a copy on average over 69 counts (11% of their mean change with coverage), and 0.23 at worst.", "In 54 random cases with no spin in the narrower cells, VASP's r²SCAN+rVV10 gave the changes in a copy's mean energy with coverage within 0.011 eV of this program's on average (2.4% of their mean size), and 0.05 eV at worst."], "search": "At each count the learned potential PET-MAD began 64 to 112 relaxations, of ordered and random arrangements and of changes to the lowest. Another learned potential also ranked the lowest, with short anneals. DFT relaxed up to 5 of each count, and a lower one may exist.", "reaction": "CO(g) → CO*", "how_to_read": "A further copy's energy is the mean for those added since the row before. Structures have z from the clean slab's highest atom. Only the last listed copy vibrates, with everything else still, and it needn't be a typical one.", "clean_face_in_rev-vdW-DF2": {"sides_Å": [[12.09, 0.0], [0.0, 12.09]], "repeats_of_its_smallest_cell": 4, "work_function_eV": 4.06, "highest_atoms_Å": "Al 0.95 2.08 -2.29; Al 0.95 8.12 -2.29; Al 6.99 2.08 -2.29; Al 6.99 8.12 -2.29; Al 2.08 5.10 -2.29; Al 2.08 11.14 -2.29; Al 8.12 5.10 -2.29; Al 8.12 11.14 -2.29; Al 3.97 0.94 -2.29; Al 3.97 6.99 -2.29; Al 10.01 0.95 -2.29; Al 10.01 6.99 -2.29; Al 5.10 3.97 -2.29; Al 5.10 10.01 -2.29; Al 11.14 3.97 -2.29; Al 11.14 10.01 -2.29; Cu 3.02 3.02 -0.98; Cu 3.02 9.07 -0.98; Cu 9.07 3.02 -0.98; Cu 9.07 9.07 -0.98; Cu 0.00 0.00 -0.98; Cu 0.00 6.04 -0.98; Cu 6.05 0.00 -0.98; Cu 6.04 6.05 -0.98; Al 3.95 5.12 0.00; Al 3.95 11.16 0.00; Al 9.99 5.12 0.00; Al 9.99 11.16 0.00; Al 5.12 2.09 0.00; Al 5.12 8.14 0.00; Al 11.16 2.09 0.00; Al 11.16 8.14 0.00; Al 0.93 3.95 0.00; Al 0.92 9.99 0.00; Al 6.97 3.95 0.00; Al 6.97 9.99 0.00; Al 2.10 0.93 0.00; Al 2.10 6.97 0.00; Al 8.14 0.93 0.00; Al 8.14 6.97 0.00"}, "layers": [{"copies": 1, "per_nm²": 0.7, "each_further_copy_eV": {"rev-vdW-DF2": -0.82, "r²SCAN+rVV10": -0.8, "optB88-vdW": -0.87, "RPBE": -0.22, "range": "0.65 eV, 96% of their mean size (0.07 eV without RPBE)", "signs": "agree"}, "in_rev-vdW-DF2": {"copies_by_their_bonds": {"C to 3 Al and 1 Cu; O to 2 Al": 1}, "bonds_to_the_slab_Å": {"C–Al": "2.00 to 2.46", "C–Cu": "2.02", "O–Al": "1.95"}, "mean_bader_charge_e": -2.55, "work_function_eV": 4.15, "largest_move_of_a_slab_atom_Å": 0.45, "the_last_copy's_wavenumbers_cm-1": "297 319 356 428 539 800", "structure_Å": "C 8.68 8.97 0.83; O 10.02 9.26 1.39"}}, {"copies": 4, "per_nm²": 2.7, "mean_of_all_copies_eV": {"rev-vdW-DF2": -0.92, "r²SCAN+rVV10": -0.99, "optB88-vdW": -0.99, "RPBE": -0.21}, "in_rev-vdW-DF2": {"copies_by_their_bonds": {"C to 3 Al and 1 Cu; O to 2 Al": 2, "C to 2 Al and 2 Cu; O to 2 Al": 1, "C to 4 Al and 1 Cu; O to 2 Al": 1}, "bonds_to_the_slab_Å": {"C–Al": "1.97 to 2.53", "C–Cu": "2.00 to 2.19", "O–Al": "1.85 to 1.98"}, "to_the_nearest_other_copy_Å": "2.76 to 3.23", "mean_bader_charge_e": -2.61, "work_function_eV": 4.24, "largest_move_of_a_slab_atom_Å": 0.84, "the_last_copy_is_bonded": "C to 3 Al and 1 Cu; O to 2 Al", "the_last_copy's_wavenumbers_cm-1": "283 342 378 416 554 844", "structure_Å": "C 10.25 7.22 -0.38; O 9.49 6.44 0.64; C 9.28 2.55 0.84; O 9.01 3.87 1.51; C 5.62 6.14 0.84; O 6.95 5.80 1.49; C 3.03 9.51 0.89; O 3.20 8.18 1.48"}}, {"copies": 8, "per_nm²": 5.5, "mean_of_all_copies_eV": {"rev-vdW-DF2": -1.0, "r²SCAN+rVV10": -1.14, "optB88-vdW": -1.11, "RPBE": -0.29}, "in_rev-vdW-DF2": {"copies_by_their_bonds": {"C to 2 Al; O to 2 Al": 6, "C to 4 Al; O to 2 Al": 2}, "bonds_to_the_slab_Å": {"C–Al": "1.95 to 2.22", "O–Al": "1.87 to 1.93"}, "to_the_nearest_other_copy_Å": "3.06 to 3.35", "mean_bader_charge_e": -2.51, "work_function_eV": 4.87, "moment_of_the_cell_μB": 0.02, "largest_move_of_a_slab_atom_Å": 1.17, "the_last_copy_is_bonded": "C to 2 Al; O to 2 Al", "the_last_copy's_wavenumbers_cm-1": "278 298 407 423 628 940", "structure_Å": "C -0.01 2.30 1.13; O -0.03 3.68 1.12; C 6.06 2.26 1.12; O 6.06 3.66 1.11; C 0.00 8.54 1.12; O -0.01 9.92 1.31; C 3.03 5.45 1.14; O 3.01 6.85 1.36; C 9.11 -0.31 1.11; O 9.09 1.01 1.81; C 9.04 5.54 1.10; O 9.01 6.95 1.34; C 2.99 12.21 1.07; O 2.85 10.91 1.78; C 5.42 9.12 1.16; O 6.80 9.13 1.17"}}, {"copies": 12, "per_nm²": 8.2, "mean_of_all_copies_eV": {"rev-vdW-DF2": -0.83, "r²SCAN+rVV10": -0.93, "optB88-vdW": -0.92, "RPBE": -0.09}, "in_rev-vdW-DF2": {"copies_by_their_bonds": {"C to 3 Al and 1 Cu; O to 2 Al": 4, "C to 1 Al": 2, "C to 2 Al and 1 Cu; O to 2 Al": 2, "C to 4 Al and 1 Cu; O to 2 Al": 2, "C to 2 Al and 2 Cu; O to 2 Al": 1, "C to 3 Al and 1 Cu; O to 1 Al": 1}, "bonds_to_the_slab_Å": {"C–Al": "1.92 to 2.55", "C–Cu": "1.99 to 2.26", "O–Al": "1.80 to 1.97"}, "to_the_nearest_other_copy_Å": "2.77 to 3.30", "work_function_eV": 4.26, "largest_move_of_a_slab_atom_Å": 1.42, "the_last_copy_is_bonded": "C to 1 Al", "the_last_copy's_wavenumbers_cm-1": "33 49 239 263 308 1922", "structure_Å": "C 3.96 10.00 2.60; O 3.68 9.53 3.61; C 4.33 6.97 -0.48; O 3.56 6.22 0.56; C 6.23 5.47 1.11; O 6.44 6.84 1.58; C 1.52 8.23 -0.46; O 0.58 8.86 0.57; C 5.95 11.91 0.92; O 7.37 11.52 1.35; C -0.32 6.02 0.90; O 1.02 5.62 1.51; C 0.67 -0.50 1.24; O 1.15 0.73 1.57; C 9.82 9.23 1.03; O 8.58 8.82 1.80; C 3.63 2.70 0.91; O 3.13 3.78 1.96; C 7.65 2.14 -0.43; O 6.74 2.71 0.66; C 10.70 0.96 -0.33; O 9.92 0.36 0.79; C 9.95 3.70 2.39; O 9.71 2.86 3.15"}}, {"copies": 14, "per_nm²": 9.6, "mean_of_all_copies_eV": {"rev-vdW-DF2": -0.8, "r²SCAN+rVV10": -0.89, "optB88-vdW": -0.89, "RPBE": -0.1}, "in_rev-vdW-DF2": {"copies_by_their_bonds": {"C to 3 Al and 1 Cu; O to 2 Al": 8, "C to 1 Al": 3, "C to 2 Al": 1, "C to 2 Al and 2 Cu; O to 2 Al": 1, "C to 3 Al and 2 Cu; O to 2 Al": 1}, "bonds_to_the_slab_Å": {"C–Al": "1.92 to 2.54", "C–Cu": "2.00 to 2.33", "O–Al": "1.79 to 1.96"}, "to_the_nearest_other_copy_Å": "2.72 to 3.16", "copies_under_a_slab_atom": 1, "work_function_eV": 4.1, "largest_move_of_a_slab_atom_Å": 1.7, "the_last_copy_is_bonded": "C to 3 Al and 1 Cu; O to 2 Al", "the_last_copy's_wavenumbers_cm-1": "229 333 468 586 633 747", "structure_Å": "C 4.57 -2.73 2.04; O 4.38 -3.52 2.88; C 8.41 5.94 3.49; O 8.83 5.35 4.38; C 10.30 2.33 2.56; O 9.70 2.47 3.53; C 4.26 5.26 3.30; O 4.28 5.19 4.44; C 10.51 1.13 -0.36; O 9.71 0.22 0.59; C 4.41 7.11 -0.44; O 3.69 6.41 0.65; C 3.82 3.18 1.02; O 2.54 2.82 1.72; C 9.77 9.13 1.05; O 8.67 8.78 2.05; C 5.85 12.02 0.93; O 7.24 11.58 1.45; C -0.19 5.97 0.93; O 1.19 5.54 1.36; C 6.45 5.62 1.03; O 6.73 7.00 1.35; C 0.40 -0.48 1.12; O 0.64 0.84 1.64; C 7.59 2.20 -0.44; O 6.68 2.83 0.61; C 1.49 8.28 -0.49; O 0.55 8.88 0.55"}}, {"copies": 17, "per_nm²": 11.6, "mean_of_all_copies_eV": {"rev-vdW-DF2": -0.87, "r²SCAN+rVV10": -1.0, "optB88-vdW": -0.96, "RPBE": -0.11}, "in_rev-vdW-DF2": {"copies_by_their_bonds": {"C to 3 Al and 1 Cu; O to 2 Al": 5, "C to 2 Al and 2 Cu; O to 2 Al": 4, "C to 1 Al": 3, "C to 2 Al and 1 Cu; O to 2 Al": 2, "C to 3 Al and 2 Cu; O to 2 Al": 1, "C to 2 Al and 1 Cu; O to 1 Al": 1, "C to 2 Al; O to 1 Al": 1}, "bonds_to_the_slab_Å": {"C–Al": "1.90 to 2.49", "C–Cu": "2.02 to 2.29", "O–Al": "1.78 to 1.99"}, "to_the_nearest_other_copy_Å": "2.65 to 3.25", "copies_under_a_slab_atom": 4, "work_function_eV": 4.14, "largest_move_of_a_slab_atom_Å": 1.72, "the_last_copy_is_bonded": "C to 2 Al; O to 1 Al", "the_last_copy's_wavenumbers_cm-1": "213 290 376 531 595 1152", "structure_Å": "C 12.39 3.53 3.53; O 11.68 3.22 4.38; C 5.79 12.03 1.08; O 7.18 11.97 1.80; C 7.38 1.96 -0.44; O 6.44 2.84 0.53; C 10.37 1.20 -0.44; O 9.68 0.31 0.57; C 6.51 5.82 1.22; O 5.41 5.36 1.87; C 0.38 -0.29 0.99; O 0.63 1.08 1.41; C 8.72 9.21 1.16; O 10.11 9.55 1.66; C 3.46 11.93 3.37; O 2.93 12.41 4.27; C 3.34 2.70 0.96; O 2.86 3.83 1.94; C 0.19 5.74 1.29; O 0.16 7.10 2.00; C 10.21 7.22 -0.37; O 9.39 6.30 0.58; C 5.53 7.83 2.81; O 5.82 7.70 3.90; C 4.16 6.95 -0.40; O 3.19 6.06 0.33; C 3.19 9.51 1.22; O 2.95 8.20 1.90; C 1.14 8.14 -0.55; O 0.35 9.19 0.33; C 7.01 8.07 -0.59; O 6.19 9.01 0.27; C 9.12 3.66 1.40; O 8.98 2.52 2.09"}}, {"copies": 20, "per_nm²": 13.7, "mean_of_all_copies_eV": {"rev-vdW-DF2": -0.57, "r²SCAN+rVV10": -0.64, "optB88-vdW": -0.63, "RPBE": 0.0}, "in_rev-vdW-DF2": {"copies_by_their_bonds": {"C to 1 Al": 11, "C to 2 Al": 3, "C to 3 Al and 1 Cu; O to 2 Al": 2, "C to 2 Al and 2 Cu; O to 2 Al": 2, "C to 2 Al and 1 Cu; O to 2 Al": 1, "C to 3 Al and 2 Cu; O to 2 Al": 1}, "bonds_to_the_slab_Å": {"C–Al": "1.94 to 2.30", "C–Cu": "1.98 to 2.30", "O–Al": "1.79 to 1.99"}, "to_the_nearest_other_copy_Å": "2.54 to 2.94", "copies_under_a_slab_atom": 2, "work_function_eV": 5.04, "largest_move_of_a_slab_atom_Å": 1.4, "the_last_copy_is_bonded": "C to 1 Al", "the_last_copy's_wavenumbers_cm-1": "61 89 217 250 298 1993", "structure_Å": "C 7.56 8.32 -0.26; O 6.44 8.88 0.71; C 10.22 4.97 3.13; O 10.58 5.05 4.21; C 10.40 7.05 -0.19; O 9.51 6.04 0.52; C 8.45 3.35 0.85; O 7.86 2.13 1.38; C 4.73 3.98 -0.42; O 5.61 3.30 0.55; C 6.01 1.44 3.10; O 5.95 1.55 4.22; C 8.34 11.20 2.00; O 7.86 11.71 3.00; C 4.74 10.64 2.06; O 4.90 10.47 3.19; C 10.69 1.25 1.91; O 10.44 1.85 2.91; C 11.00 10.32 -0.21; O 12.06 9.51 0.53; C 0.84 7.26 2.12; O 1.24 6.75 3.12; C 0.87 3.92 2.29; O 0.93 3.74 3.44; C 11.26 10.88 3.06; O 11.35 11.09 4.19; C 3.42 1.18 -0.18; O 4.27 1.02 1.05; C 1.88 9.87 2.51; O 2.19 9.86 3.62; C 1.71 0.88 2.39; O 1.81 0.83 3.54; C 9.98 8.73 2.62; O 9.27 8.47 3.51; C 7.23 6.20 2.37; O 6.74 5.92 3.37; C 4.15 7.58 2.02; O 4.01 7.47 3.17; C 3.77 4.59 2.33; O 3.88 4.34 3.44"}}, {"copies": 24, "per_nm²": 16.4, "mean_of_all_copies_eV": {"rev-vdW-DF2": -0.5, "r²SCAN+rVV10": -0.54, "optB88-vdW": -0.57, "RPBE": 0.15}, "in_rev-vdW-DF2": {"copies_by_their_bonds": {"C to 2 Al": 8, "C to 3 Al and 2 Cu; O to 2 Al": 4, "C to 1 Al": 4, "C to 3 Al": 4, "C to 2 Al and 2 Cu; O to 2 Al": 4}, "bonds_to_the_slab_Å": {"C–Al": "1.97 to 2.48", "C–Cu": "2.07 to 2.32", "O–Al": "1.76 to 1.86"}, "to_the_nearest_other_copy_Å": "2.61 to 2.87", "copies_under_a_slab_atom": 8, "mean_bader_charge_e": -1.34, "work_function_eV": 5.74, "largest_move_of_a_slab_atom_Å": 1.42, "the_last_copy_is_bonded": "C to 2 Al and 2 Cu; O to 2 Al", "the_last_copy's_wavenumbers_cm-1": "277 363 455 567 629 866", "structure_Å": "C 4.21 1.17 -0.27; O 3.27 0.22 0.40; C 3.15 1.68 2.70; O 3.15 1.77 3.86; C 1.20 4.16 3.07; O 1.21 4.34 4.20; C 10.66 4.15 2.02; O 9.99 4.71 2.88; C 12.21 1.19 2.65; O 12.16 0.99 3.81; C 10.66 10.20 2.02; O 9.99 10.75 2.88; C 6.17 1.19 2.65; O 6.11 0.99 3.81; C 10.26 7.22 -0.27; O 9.32 6.27 0.40; C 4.21 7.22 -0.27; O 3.28 6.27 0.40; C 1.20 10.21 3.07; O 1.21 10.38 4.20; C 7.24 4.16 3.07; O 7.25 4.34 4.20; C 4.62 4.15 2.02; O 3.94 4.71 2.88; C 1.20 8.12 -0.24; O 0.29 9.04 0.43; C 7.25 2.08 -0.24; O 6.34 2.99 0.43; C 3.15 7.73 2.70; O 3.15 7.82 3.86; C 4.62 10.20 2.02; O 3.94 10.75 2.88; C 9.19 1.68 2.70; O 9.19 1.77 3.86; C 12.21 7.23 2.65; O 12.15 7.03 3.81; C 7.24 10.20 3.07; O 7.25 10.38 4.20; C 6.17 7.23 2.65; O 6.11 7.03 3.81; C 9.19 7.73 2.70; O 9.19 7.82 3.86; C 7.25 8.12 -0.24; O 6.34 9.04 0.43; C 10.26 1.17 -0.27; O 9.32 0.22 0.40; C 1.20 2.08 -0.24; O 0.29 2.99 0.43"}}, {"copies": 25, "per_nm²": 17.1, "mean_of_all_copies_eV": {"rev-vdW-DF2": -0.63, "r²SCAN+rVV10": -0.7, "optB88-vdW": -0.71, "RPBE": 0.05}, "in_rev-vdW-DF2": {"copies_by_their_bonds": {"C to 2 Al": 9, "C to 1 Al": 5, "C to 3 Al and 2 Cu; O to 2 Al": 5, "C to 3 Al and 1 Cu; O to 2 Al": 3, "C to 2 Al and 2 Cu; O to 2 Al": 2, "C to 3 Al; O to 3 Al": 1}, "bonds_to_the_slab_Å": {"C–Al": "1.94 to 2.51", "C–Cu": "2.00 to 2.30", "O–Al": "1.77 to 2.26"}, "to_the_nearest_other_copy_Å": "2.57 to 2.91", "copies_under_a_slab_atom": 7, "mean_bader_charge_e": -1.47, "work_function_eV": 5.55, "largest_move_of_a_slab_atom_Å": 1.69, "the_last_copy_is_bonded": "C to 3 Al and 1 Cu; O to 2 Al", "the_last_copy's_wavenumbers_cm-1": "310 373 471 500 652 815", "structure_Å": "C 1.46 4.00 2.51; O 1.55 4.25 3.63; C 4.30 7.30 -0.43; O 3.51 6.22 0.28; C 7.52 4.21 2.78; O 7.53 4.75 3.79; C 3.49 7.71 2.57; O 3.44 7.76 3.73; C 7.25 1.99 -0.26; O 6.29 2.96 0.44; C 9.09 1.82 2.67; O 9.14 1.99 3.84; C 0.57 7.15 2.64; O 0.66 6.94 3.80; C 3.21 1.69 2.87; O 3.20 1.83 4.03; C 4.11 1.25 -0.18; O 3.22 0.23 0.46; C 10.43 7.09 -0.15; O 9.25 6.33 0.57; C 1.15 1.98 -0.20; O 0.15 2.96 0.28; C 8.17 11.20 3.30; O 8.40 11.31 4.41; C 6.06 9.12 2.96; O 5.85 8.98 4.10; C 6.43 9.83 -1.10; O 6.42 9.24 0.22; C 10.60 4.11 2.09; O 10.46 4.66 3.14; C 3.67 10.94 2.94; O 3.58 10.71 4.06; C 9.78 7.50 3.09; O 9.37 7.41 4.15; C 1.25 8.02 -0.30; O 0.36 8.91 0.50; C 12.20 1.53 2.77; O 12.15 1.40 3.93; C 8.88 9.31 0.97; O 10.22 9.61 1.65; C 10.22 1.13 -0.21; O 9.30 0.12 0.49; C 1.18 11.29 2.10; O 0.64 10.72 3.01; C 6.36 5.66 0.81; O 6.52 6.92 1.52; C 4.59 3.91 2.30; O 4.38 4.46 3.33; C 6.06 11.69 1.28; O 6.12 12.91 2.14"}}], "denser_layers": "With 26 copies PET-MAD's relaxations left no such layer: two copies came within bonding distance (30 starts); a copy broke up (2 starts). DFT didn't try that count. So the last row is where the search ended, and a real layer may saturate before or after it.", "unevenness": "In rev-vdW-DF2 these counts lie above patches of a thinner and a denser layer: 4 (0.31 eV a cell), 12 (1.05 eV a cell), 14 (1.28 eV a cell), 20 (3.70 eV a cell), 24 (3.75 eV a cell). Either the copies gather into islands, or the denser layer rebuilds the face, or the cell or the search missed a lower arrangement.", "lower_structures": ["In rev-vdW-DF2, with 12 in the cell, a start in which one of the slab's atoms left its site ended 0.43 eV a cell lower, so that layer is at best metastable.", "In rev-vdW-DF2, with 17 in the cell, a start in which two copies came within bonding distance ended 4.65 eV a cell lower, so that layer is at best metastable.", "In rev-vdW-DF2, with 20 in the cell, a start in which one of the slab's atoms left its site ended 0.17 eV a cell lower, so that layer is at best metastable."], "doubts": ["Some of these results are doubtful; see the notes after them."], "notes_on_the_results": {"doubts": ["The layer of 10 has no energy. In DFT one of the slab's atoms left its site.", "With 4, 8, 12, 14, 17, 20, 24, 25 in the cell, atoms of the slab move by up to 1.7 Å, which the listed structures don't show. So those energies include a lifting of atoms or a rebuilding of the face, which wasn't searched for itself. They can lie several eV a cell above the lowest, so no further copy's energy is listed between such a row and the next."]}, "run_times": ["a search for a fragment's layers with the learned potential PET-MAD (144 atoms): 8,360 s on 16 vCPUs (AMD EPYC).", "anneals by molecular dynamics, and relaxations with a learned potential, and not DFT, 10 runs (90 to 138 atoms): 96 to 170 s each on one shared H100.", "relaxations with a learned potential, and not DFT, 10 runs (90 to 138 atoms): 1 to 8 s each on one shared H100.", "rev-vdW-DF2 relaxation of a slab in our DFT code, 43 runs (88 to 138 atoms): 45 to 685 s each on 16 vCPUs (AMD EPYC, Intel Xeon).", "rev-vdW-DF2 single point on a slab in our DFT code, with a search for lower electronic states, 11 runs (88 to 138 atoms): 29 to 977 s each on 16 vCPUs (AMD EPYC).", "r²SCAN+rVV10 single point on a slab in our DFT code, with a search for lower electronic states, 9 runs (88 to 138 atoms): 112 to 215 s each on 16 vCPUs (AMD EPYC).", "optB88-vdW single point on a slab in our DFT code, with a search for lower electronic states, 9 runs (88 to 138 atoms): 32 to 80 s each on 16 vCPUs (AMD EPYC).", "RPBE single point on a slab in our DFT code, with a search for lower electronic states, 9 runs (88 to 138 atoms): 32 to 53 s each on 16 vCPUs (AMD EPYC).", "rev-vdW-DF2 force constants of an adsorbate by finite differences in our DFT code, 9 runs (90 to 138 atoms): 210 to 350 s each on 16 vCPUs (AMD EPYC).", "r²SCAN+rVV10 single point on a slab in our DFT code, with a search for lower electronic states (104 atoms): 280 s on 32 vCPUs (AMD EPYC).", "optB88-vdW single point on a slab in our DFT code, with a search for lower electronic states (104 atoms): 192 s on 32 vCPUs (AMD EPYC).", "RPBE single point on a slab in our DFT code, with a search for lower electronic states (104 atoms): 214 s on 32 vCPUs (AMD EPYC)."]}